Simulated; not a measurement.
{"formula": "PuZrAs2", "space_group": "R-3m", "property": "magnetic ground state among collinear orders", "method": {"name": "r²SCAN", "program": "dft", "known_error": "On compounds of Ce, Yb and the actinides in our tests, it told rightly whether a magnet has a net moment or is an antiferromagnet in 29 of 41, and gave moments to 30 of 43 that have no magnetic order."}, "notes": ["The moments are spins alone, and a site's is that within a sphere whose radius is about 0.4 of its atom's shortest bond.", "The values with spin–orbit coupling rest on a further run, with no atom moved and the spins started along c. All the others leave it out. A small change in an actinide's spin doesn't show that the coupling matters little.", "A partly filled 5f shell has several states in r²SCAN, and a calculation can end in one that is up to 0.1 eV per atom above the lowest, with another gap and another ranking of the magnetic orders. In our tests, r²SCAN's volumes for metals with moments on plutonium ran from 6% too small to 10% too large.", "The moments on plutonium are the spins alone, without the orbital moment, which opposes the spin and is usually as large or larger. The real moments on plutonium, and their order, may be quite different, and in many such metals they vanish. With five 5f electrons plutonium's real moment is about 1 μB at most, and with six it is zero, so a larger spin here doesn't mean a larger real moment.", "The fillings of the 5f orbitals in these states weren't compared, so some of the difference between them may not be a coupling of the spins.", "DFT can miss strong correlation in the 5f bands of plutonium, so the real states at the Fermi level may be quite different.", "r²SCAN can give a metal moments that are too large, or that the real one lacks, and can choose the wrong order."], "caution": "Some of these results are doubtful; see the notes after them.", "values": {"magnetic_order": "antiferromagnetic", "kind_of_order_is_decided_in_this_method": true, "net_moment_μB_per_formula_unit": 0.0, "site_moments_μB": {"Pu": [4.9, -4.9], "As": [0.06, -0.06]}, "with_spin_orbit": {"sizes_of_spin_moments_μB": {"Pu": 4.67}}, "without_it_on_the_same_k_points": {"sizes_of_spin_moments_μB": {"Pu": 4.91}}, "list_of_orders": [{"order": "the ground state's order (spins opposed in none of the Pu–Pu pairs at 3.97 Å, none at 6.87 Å and all at 7.07 Å)", "energy_meV_per_magnetic_atom": -92}, {"order": "parallel spins", "energy_meV_per_magnetic_atom": 0}, {"order": "spins opposed in 2/3 of the Pu–Pu pairs at 3.97 Å, 1/3 at 6.87 Å and 2/3 at 7.07 Å", "energy_meV_per_magnetic_atom": 15.9}, {"order": "spins opposed in 2/3 of the Pu–Pu pairs at 3.97 Å, 2/3 at 6.87 Å and 1/3 at 7.07 Å", "energy_meV_per_magnetic_atom": 38}]}, "structure": {"cell": {"a": 3.965, "c": 19.941}, "sites": [["Pu", "3a", 0, 0, 0], ["Zr", "3b", 0, 0, 0.5], ["As", "6c", 0, 0, 0.244]], "relaxed_in": "r²SCAN", "starting_structure": "a calculated one from the Alexandria database"}, "ground_state": {"method": "r²SCAN", "program": "dft", "energy_above_hull_meV_per_atom": 0}, "notes_on_the_results": {"notes": ["By their coarse meshes of k-points, the list's energies can be several meV off.", "Spins are parallel out to 6.87 Å, and opposed in all of the Pu–Pu pairs at 7.03 Å and in none at 7.93 Å. The spins form alternating (001) layers, 6.6 Å apart.", "This is the lowest state found from six collinear starts. The list's distances and energies, per Pu, are from rougher runs with fewer k-points, on the structure relaxed from parallel spins. With the two compared states relaxed and with the full k-points, this state lies 102 meV per Pu below parallel spins. The list leaves out further states, from +40 up.", "The ground state's bands, in r²SCAN, touch or overlap only slightly, and that functional can close a real gap."]}}